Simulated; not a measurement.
{"formula": "NbNiAl", "space_group": "Amm2", "property": "relaxed structure and formation energy", "method": {"name": "r²SCAN", "program": "dft", "known_error": "On magnetic metals in our tests, it missed measured formation enthalpies by 0.08 eV per atom and volumes by 2% on average. Its competing phases and elements may have used any of our builds. Put on one zero, their energies agreed within 0.13 meV per atom in nine of ten, but about one magnetic run in fifty ended in another state."}, "notes": ["A learned potential took the relaxation's first steps, and DFT finished it. No distortion of lower symmetry was looked for, except any that an order of spins or orbitals brings, so the crystal may be unstable against one.", "The hull is built from a list of measured and predicted phases of these elements, in the same method. Most of those were relaxed by a learned potential and then loosely by DFT, which in a few left the potential's cell as it was.", "In our tests the cohesive energies of 22 transition metals missed by 0.4 eV per atom on average, and a compound carries its elements' errors in proportion.", "The states at the Fermi level are averaged over about 0.1 eV.", "A label such as Nb1 counts that element's sites, in the structure's order.", "The formation energy is relative to bcc Nb, ferromagnetic fcc Ni and fcc Al.", "The relaxed crystal is itself among the listed phases, one from the Materials Project."], "caution": "Some of these results are doubtful; see the notes after them.", "values": {"formation_energy_eV_per_atom": -0.465, "energy_above_hull_meV_per_atom": 32, "cohesive_energy_eV_per_atom": 5.36, "band_gap_eV": 0.0, "states_at_fermi_level_per_eV_per_atom": 0.76, "unenhanced_sommerfeld_coefficient_mJ_per_K2_per_mol_of_atoms": 1.79, "density_g_per_cm3": 7.02, "volume_Å3_per_atom": 14.07, "magnetic_order": "ferromagnetic", "kind_of_order_is_decided_in_this_method": false, "net_moment_μB_per_formula_unit": 0.65, "dimensions_of_bonding": 3, "is_polar": true, "nearest_neighbours_Å": {"Ni–Ni": 2.38, "Ni–Al": 2.4, "Nb–Ni": 2.79}, "neighbours": {"Nb1": "7 Ni at 2.80 to 2.99 Å, 5 Al (1 at 2.82, 2 at 2.91 and 2 at 2.93 Å) and 4 Nb (1 at 2.83, 1 at 2.94 and 2 at 3.07 Å)", "Nb2": "5 Ni (2 at 2.79, 1 at 2.80 and 2 at 2.96 Å), 7 Al at 2.87 to 2.95 Å and 4 Nb (1 at 2.94, 2 at 3.07 and 1 at 3.14 Å)", "Ni1": "4 Ni (2 at 2.38 and 2 at 2.52 Å), 2 Al at 2.42 Å and 6 Nb (2 at 2.80 and 4 at 2.88 Å) [icosahedron]", "Ni2": "6 Al (2 at 2.40, 2 at 2.46 and 2 at 2.50 Å) and 6 Nb (4 at 2.96 and 2 at 2.99 Å) [icosahedron]", "Ni3": "4 Ni at 2.38 to 2.60 Å, 2 Al at 2.40 Å and 6 Nb (2 at 2.79, 2 at 2.80 and 2 at 2.86 Å) [icosahedron]", "Al1": "4 Ni (2 at 2.40, 1 at 2.42 and 1 at 2.46 Å), 2 Al at 2.61 Å and 6 Nb (1 at 2.82, 2 at 2.89 and 3 at 2.93 Å) [icosahedron]", "Al2": "2 Ni at 2.40 and 2.50 Å, 4 Al (1 at 2.44, 1 at 2.58 and 2 at 2.61 Å) and 6 Nb (2 at 2.87, 2 at 2.91 and 2 at 2.95 Å) [icosahedron]"}, "lowest_mixture_of_other_formulas": [{"formula": "Ni2NbAl", "space_group": "P6_3/mmc", "share_of_atoms": 0.444, "formation_energy_eV_per_atom": -0.47, "structure_is_from": "Alexandria"}, {"formula": "Nb2NiAl3", "space_group": "P6_3/mmc", "share_of_atoms": 0.444, "formation_energy_eV_per_atom": -0.578, "structure_is_from": "OQMD"}, {"formula": "Nb2Ni", "space_group": "I4/mcm", "share_of_atoms": 0.111, "formation_energy_eV_per_atom": -0.169, "structure_is_by_analogy": true}], "energy_above_that_mixture_meV_per_atom": 19}, "structure": {"cell": {"a": 7.988, "b": 5.02, "c": 8.422}, "sites": [["Nb", "4c", 0.1769, 0, 0], ["Nb", "4c", 0.3038, 0, 0.3271], ["Ni", "2a", 0, 0, 0.4923], ["Ni", "2b", 0.5, 0, 0.822], ["Ni", "4d", 0, 0.2408, 0.2487], ["Al", "4c", 0.2376, 0, 0.6697], ["Al", "4e", 0.5, 0.2426, 0.068]], "relaxed_in": "r²SCAN", "before_relaxation": {"source": "a calculated one from the Materials Project", "space_group": "Amm2", "cell": {"a": 7.994, "b": 5.027, "c": 8.491}, "sites": [["Nb", "4c", 0.1789, 0, 0], ["Nb", "4c", 0.3012, 0, 0.3289], ["Ni", "2a", 0, 0, 0.4917], ["Ni", "2b", 0.5, 0, 0.8241], ["Ni", "4d", 0, 0.2395, 0.2489], ["Al", "4c", 0.2374, 0, 0.6703], ["Al", "4e", 0.5, 0.2421, 0.0704]]}}, "notes_on_the_results": {"notes": ["The crystal lies 32 meV per atom above another structure of this formula, one from Alexandria in space group Imma. That structure has a formation energy of −0.497 eV per atom and 14.0 Å³ per atom, and is listed with 6 atoms in its primitive cell. On its own mesh of k-points, that structure's gap is zero in r²SCAN.", "The magnetic order is undecided, since the lowest states are too close to rank with confidence. DFT often gives a metal weak moments that the real one lacks, so this one's may not be real."]}, "run_times": {"relaxation_and_ground_state": ["The learned potential PET-OMat, first guess at the structure, which DFT may not use (12 atoms): 8 s on 4 vCPUs (AMD EPYC).", "r²SCAN single point, 3 runs (spin-polarised): from 9 s (12 atoms, 75 k-points) to 62 s (24 atoms, 90 k-points, light settings) on 16 vCPUs (AMD EPYC), summing to 98 s.", "r²SCAN single point, 13 runs: from 22 s (12 atoms, 180 k-points, light settings) to 11 min (24 atoms, 300 k-points, spin-polarised) on 4 vCPUs, summing to 29 min.", "r²SCAN relaxation (12 atoms, 256 k-points, spin-polarised, 5 steps): 30 s on 16 vCPUs (AMD EPYC).", "r²SCAN single point, 10 runs (spin-polarised, light settings): from 59 s to 17 min (both of those: 12 atoms, 180 k-points) on 4 vCPUs, summing to 48 min.", "r²SCAN single point (12 atoms, 180 k-points, spin-polarised, light settings): 19 s on one H100 GPU.", "r²SCAN single point, with its SCF unconverged (12 atoms, 180 k-points, spin-polarised, light settings): 19 min on 4 vCPUs (Intel Xeon Platinum 8259CL).", "r²SCAN single point with band energies (12 atoms, 600 k-points, bands at 223 k-points, spin-polarised): 9.3 min on 4 vCPUs (AMD EPYC 7R43).", "Together these used 7.6 vCPU-hours and 19 s of an H100."]}}